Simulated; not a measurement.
{"formula": "Y2PdZn", "space_group": "P4/mmm", "property": "plasma frequency and Fermi velocity", "method": {"name": "r²SCAN", "program": "The DFT code and BoltzTraP2 26.3.1", "known_error": "In our tests on 28 metals, its plasma frequencies missed the measured ones by 13% in the median and were mostly too high, most of all in the magnets Fe and FeSn, at 1.7 and 2.6 times the measured."}, "notes": ["BoltzTraP2 interpolated the bands from 231 irreducible k-points. The sums over the Fermi surface are at 300 K, without spin–orbit coupling. The plasma frequency is Drude's, unscreened. All electrons are taken to have one mean free path λ, which isn't calculated. Correlations that make electrons heavier are left out."], "caution": "The crystal's structure or ground state is in some doubt; see the notes after the results.", "values": {"plasma_frequency_eV": 4.9, "rms_fermi_velocity_1e5_m_per_s": 5.81, "resistivity_times_mean_free_path_1e-16_ohm_m2": 12.4, "lowest_plasma_frequency_eV": 4.65, "highest_plasma_frequency_eV": 5.37, "resistivity_times_mean_free_path_along_best_axis_1e-16_ohm_m2": 9.83, "resistivity_times_mean_free_path_along_worst_axis_1e-16_ohm_m2": 14.2}, "structure": {"cell": {"a": 4.969, "c": 3.554}, "sites": [["Y", "2e", 0, 0.5, 0.5], ["Pd", "1a", 0, 0, 0], ["Zn", "1c", 0.5, 0.5, 0]], "relaxed_in": "r²SCAN", "starting_structure": "a calculated one from the Alexandria database"}, "ground_state": {"method": "r²SCAN", "program": "dft", "energy_above_hull_meV_per_atom": 19, "magnetic_order": "none"}, "notes_on_the_results": {"notes": ["The plasma frequency is 4.65 eV in the ab plane and 5.37 along c, with a root mean square of 4.90. On their own k-mesh, these sums have 0.60 states per eV and atom at the Fermi level.", "The resistivity times λ is 14.2 × 10⁻¹⁶ Ω m² in the ab plane and 9.83 along c, with a harmonic mean of 12.4.", "The remaining notes are on the crystal's structure and ground state.", "Another structure of this formula, one from Alexandria in space group P4/mmm too but with its atoms arranged differently, lies 8 meV per atom below the crystal."]}, "run_times": {"this_property": ["r²SCAN single point with band energies, 3 runs (4 atoms, 504 k-points): from 9 s (bands at 96 k-points) to 12 s (bands at 320 k-points) on 4 vCPUs (AMD EPYC), summing to 30 s.", "BoltzTraP2, band interpolation and Boltzmann transport, 2 runs (4 atoms, 4 bands): 5 s (96 irreducible k-points) and 5 s (231 irreducible k-points) on 4 vCPUs (Intel Xeon).", "Together these used 2.7 vCPU-minutes."]}}